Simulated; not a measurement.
{"formula": "YHfGe", "space_group": "I4/mmm", "property": "optical response and colour of a metal", "method": {"name": "r²SCAN", "program": "dft", "known_error": "In our tests on 21 metals, its reflectance near 633 nm missed the measured one by 4 percentage points in the median, but by 19 to 28 in copper, TiN and AuAl₂, and in an earlier test by 38 in VN."}, "notes": ["The spectrum is that of independent particles, without local fields or spin–orbit coupling. The free electrons' damping isn't calculated, but taken as 0.1 eV. The transitions between bands are smeared by 0.1 eV, and their lifetimes, which would smooth peaks and dips, are left out.", "A reflectance is a flat surface's at normal incidence, and the colour is that of its mirror reflection in daylight. They and ε are means over polarisations. The film is free-standing and has that mean ε, and the sunlight is AM1.5G. The sphere is far smaller than the wavelength, and a value for a range is a mean over photon energy.", "These are the figures of the magnetic order that is given, and can change much with that order. The plasma energy and colour can be far off if the moments are false.", "The lowest plasmon is taken as the first energy at which ε₁ rises through zero with an ε₂ under 2, or under 5 if that zero is sharp. The strongest peak of energy loss can lie far higher. Over 8 eV ε₁ often grazes zero, so the plasmon can be many eV wide, and another zero could have counted. Its energy hasn't been tested against measurement.", "The remaining notes are on the crystal's structure and ground state.", "r²SCAN can give a metal moments that are too large, or that the real one lacks, and can choose the wrong order."], "caution": "The crystal's structure or ground state is in some doubt; see the notes after the results.", "values": {"unscreened_plasma_energy_of_free_electrons_eV": 3.42, "least_unscreened_plasma_energy_over_polarisations_eV": 2.68, "polarisation_of_plasmon_and_onset": "across c", "lowest_plasmon_eV": 15.64, "interband_onset_eV": null, "reflectance_percent": {"450 nm": 41, "550 nm": 46, "633 nm": 46, "650 nm": 47}, "permittivity_at_633_nm": {"ε1": 4.1, "ε2": 15}, "interband_ε2": {"0.5 eV": 34, "0.75 eV": 23, "1 eV": 16, "1.25 eV": 15, "1.5 eV": 16, "2 eV": 15, "3 eV": 12, "5 eV": 8.8}, "colour_CIELAB": {"L*": 73, "a*": -1, "b*": 5, "C*": 5}, "sunlight_absorbed_by_an_opaque_piece_percent": 51, "daylight_through_a_10_nm_film_percent": 30, "width_of_hyperbolic_range_eV": 0.0, "absorption_of_a_small_sphere_in_water_um2_per_um3": {"400 to 700 nm": 16, "700 to 1350 nm": 6.8}, "mean_interband_ε2_from_800_to_2500_nm": 19}, "structure": {"cell": {"a": 4.161, "c": 15.794}, "sites": [["Y", "4e", 0, 0, 0.1771], ["Hf", "4c", 0, 0.5, 0], ["Ge", "4e", 0, 0, 0.3736]], "relaxed_in": "r²SCAN", "starting_structure": "a guess, made by putting other elements into a structure that a learned potential had relaxed, and scaling its cell"}, "ground_state": {"method": "r²SCAN", "program": "dft", "energy_above_hull_meV_per_atom": 56, "magnetic_order": "ferromagnetic"}, "notes_on_the_results": {"notes": ["The free electrons' plasma energy is 3.42 eV (3.7 across c and 2.7 along c). The plasmon is given for light polarised across c, where the crystal conducts best. That polarisation's ε₁ first rises through zero at 1.25 eV, but with an ε₂ of 15 that is too damped to count as a plasmon. The lowest zero that is sharp, or has little loss, is the plasmon at 15.64 eV.", "For light polarised across c, the ε₂ of the transitions between bands is already over 1 at 0.3 eV, the lowest energy that is looked at, so no onset is given. A clear window, in which it stays under 1 just above the plasmon, is looked for only where the plasmon lies under 5 eV.", "At 633 nm, depending on the polarisation, it reflects 45% across c and 47% along c, a contrast of 2 points.", "The absorption of a small sphere of it in water has no strong, clear peak between 0.5 and 5 eV, but rises to 45 μm² per μm³ by 5 eV. The sphere's plasmon needs ε₁ near −3.5 and a small ε₂.", "From 5.49 eV to 6.86 eV, ε₁ is negative for one polarisation and positive for another, and that is the widest of several such stretches. But to count as hyperbolic it has to be larger in size than ε₂ in both, and no such range is 0.05 eV wide. Within that stretch it comes nearest at 6.60 eV, where ε is −3.1 + 7.7i across c and 1.6 + 8.0i along c.", "The remaining notes are on the crystal's structure and ground state.", "Another structure of this formula, one built by analogy with a form of YTiGe, in space group P4/nmm, lies 22 meV per atom below the crystal."]}, "run_times": {"this_property": ["r²SCAN single point with independent-particle optics (6 atoms, 784 k-points, 392-point k-mesh for the optics, 113 bands, k·p interpolation between the k-points, spin-polarised): 92 s on 4 vCPUs (Intel Xeon)."]}}